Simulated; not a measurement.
{"formula": "C16H13BrOS", "space_group": "Cc", "property": "band gap", "method": {"name": "HSE06, without phonons or spin–orbit coupling, but for the values that name the coupling", "program": "dft", "known_error": ""}, "notes": ["Coordinates of k are in the reciprocal axes of the conventional cell."], "structure": {"cell": {"a": 33.617, "b": 6.817, "c": 5.784, "beta": 90.05}, "sites": [["C", "4a", 0, 0.17, 0], ["C", "4a", 0.006, 0.3305, 0.4377], ["C", "4a", 0.0369, 0.1906, 0.1013], ["C", "4a", 0.0407, 0.2695, 0.325], ["C", "4a", 0.0779, 0.2782, 0.45], ["C", "4a", 0.1145, 0.2325, 0.3707], ["C", "4a", 0.1484, 0.2314, 0.5297], ["C", "4a", 0.1891, 0.2364, 0.4283], ["C", "4a", 0.1962, 0.311, 0.2074], ["C", "4a", 0.2213, 0.1753, 0.5635], ["C", "4a", 0.2348, 0.328, 0.1243], ["C", "4a", 0.26, 0.1876, 0.4814], ["C", "4a", 0.266, 0.2653, 0.2621], ["C", "4a", 0.3846, 0.221, 0.6835], ["C", "4a", 0.4654, 0.2704, 0.6166], ["C", "4a", 0.4688, 0.1885, 0.8372], ["H", "4a", 0.0083, 0.3932, 0.6093], ["H", "4a", 0.0631, 0.1406, 0.0084], ["H", "4a", 0.0758, 0.3228, 0.6304], ["H", "4a", 0.1196, 0.1942, 0.1911], ["H", "4a", 0.1718, 0.3574, 0.0975], ["H", "4a", 0.2154, 0.117, 0.7343], ["H", "4a", 0.2403, 0.3888, 0.9546], ["H", "4a", 0.2848, 0.1383, 0.5859], ["H", "4a", 0.3554, 0.2477, 0.6078], ["H", "4a", 0.3881, 0.0648, 0.7197], ["H", "4a", 0.3877, 0.3072, 0.8415], ["H", "4a", 0.4429, 0.14, 0.9324], ["H", "4a", 0.4975, 0.3953, 0.3298], ["O", "4a", 0.1443, 0.2276, 0.7414], ["S", "4a", 0.4201, 0.3046, 0.473], ["Br", "4a", 0.3185, 0.2847, 0.1416]], "relaxed_in": "r²SCAN+rVV10", "starting_structure": "a measured one from the Crystallography Open Database"}, "values": {"band_gap_eV": 2.5, "gap_type": "direct", "valence_top_at": "Γ", "conduction_bottom_at": "Γ", "least_direct_gap_eV": 2.5, "band_gap_with_spin_orbit_eV": 2.5}, "ground_state": {"method": "r²SCAN+rVV10", "program": "dft", "energy_above_hull_meV_per_atom": 190, "band_gap_eV": 1.86, "magnetic_order": "none"}, "notes_on_the_results": {"notes": ["The valence bands are as high at the zone-boundary point k = (1, 0, 0), to within 0.01 eV.", "Spin–orbit coupling doesn't change the gap in r²SCAN on this structure, and so is taken not to change HSE06's."]}, "run_times": {"this_property": ["HSE06 single point with band energies (64 atoms, 20 k-points, bands at 4 k-points): 30 s on 32 vCPUs (AMD EPYC).", "r²SCAN single point, 2 runs (64 atoms): 18 s (20 k-points) and 31 s (72 k-points) on 16 vCPUs (Intel Xeon).", "r²SCAN single point with band energies, 2 runs (64 atoms, 20 k-points): 9 s (bands at 10 k-points) and 34 s (bands at 33 k-points) on 16 vCPUs.", "r²SCAN+SOC single point with band energies (64 atoms, 20 k-points, with a search for the band edges over many further k-points): 82 s on 16 vCPUs (AMD EPYC).", "Together these used 62 vCPU-minutes.", "Of these, the runs added for a study of the band edges with spin–orbit coupling (methods run: r²SCAN, r²SCAN+SOC) used 46 vCPU-minutes.", "A calculation may also rest on runs that weren't added for it."]}}